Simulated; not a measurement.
{"property": "adsorption energy", "adsorbate": "Hf(OEt)4", "adsorbate_name": "tetraethoxohafnium", "adsorbate_formula": "C8H20HfO4", "surface": "TiN(111), with a full layer of NH in the places of the next N", "series": ["Adsorption of compounds of Hf on TiN(111), with a full layer of NH in the places of the next N, changing the ligands", "Adsorption of Hf(OEt)4 on TiN(111), changing how the surface is ended"], "definition": "The energy of the slab with one adsorbate, less those of the relaxed clean slab and the free adsorbate, so that a negative one means binding. It has no zero-point, thermal or spin–orbit term.", "method": "Plane-wave PAW DFT, with a dipole correction and Gaussian smearing of 0.2 eV, extrapolated to none. r²SCAN+rVV10 relaxed the slabs at a cutoff of 570 eV with a shifted 2×2 mesh, and their energies are single points with a shifted 3×3 mesh. rev-vdW-DF2 and vdW-DF2 each relaxed the lowest structure and its references again, with no search of its own (so a looser form may be lower in it) and with the slab scaled to its own lattice, at 510 eV (570 for vdW-DF2). The free adsorbate is in a box, at Γ with 0.01 eV of smearing, relaxed from a conformer that the learned potential OrbMol chose. The DFT code's cutoffs are the middle of a smooth edge, and its single points have its search for lower electronic states. The slab's runs have no spin.", "slab": "The slab was cut from the bulk crystal, with 7 atomic layers, of which 4 are Ti. The lowest 3 are held at the bulk's places. A held layer of O covers its back. Its pattern was then repeated in a wider cell. Its cell has 76 Ti, 76 N, 19 H and 19 O, and one adsorbate on one side, which is 0.68 per nm².", "search": "The learned potential PET-MAD with D3 and another learned potential proposed poses from 240 starts and 48 further moves. DFT took a few steps in 10 trials, and went on to relax 4. The search was for the whole molecule, and didn't look for its reactions, whose products may lie much lower. Starts were put in contact, so a barrier may lie between the gas and a structure here.", "known_errors": "This sort of face wasn't checked against measurements. On others r²SCAN+rVV10 mostly bound small adsorbates too strongly, with mean errors of 23% for atoms, radicals and CO on bare metals, 31% for other molecules there and 41% on bare conducting compounds. Against the RPA on its own structures, on Cu, Ru, Mo and TiN, r²SCAN+rVV10 bound molecules more strongly by 0.42 eV on average (44%, in 38 cases), and atoms and radicals by 0.45 eV (12%, in 17). rev-vdW-DF2 did so by 21% and 13%. In 70 random cases, two searches that were at least as thorough as this one differed by over 0.05 eV in five (by up to 1.2 eV, or about 50%), and in a sixth only one of them found a minimum with the molecule whole. So a lower structure is missed in a few per cent or more. In 25 cases, 1.3 to 2 times the area moved the energy by 0.02 eV on average (1%), and 0.19 at most. On ten metallic faces two more held layers moved CO's and O's energies by 0.06 eV on average (2%), and by 0.13 at most.", "notes": ["The full, ordered layer is an idealised ending.", "The energies count from a single molecule, but its vapour can be largely dimers or larger clusters, from which it would bind less strongly."], "adsorption_energy_eV": {"r²SCAN+rVV10": -1.37, "rev-vdW-DF2": -1.03, "vdW-DF2": -0.51}, "agreement": "The 3 functionals agree on the sign. They span 0.86 eV, or 63% of r²SCAN+rVV10's value.", "log10_of_the_desorption_rate_per_s": {"about": "Only an estimate, which takes the binding energy for the barrier. Its prefactor of 1e16 per second is assumed, and could be off by two or three powers of ten. Each 0.1 eV of error in the energy is about another, and r²SCAN+rVV10 mostly binds too strongly, so the true rate is probably higher, and may lie outside the range. A reaction may come first.", "150 °C": {"r²SCAN+rVV10": 0, "range_over_the_functionals": [0, 10]}, "300 °C": {"r²SCAN+rVV10": 4, "range_over_the_functionals": [4, 12]}}, "in_r²SCAN+rVV10": {"geometry": {"about": "A bond here is a distance within 0.4 Å of the sum of two covalent radii, or 0.3 Å with H.", "binding": "Its Hf is bonded to 1 H and 3 N of the surface. It accepts 3 hydrogen bonds.", "bonds_to_the_surface": {"adsorbate Hf (which had bonds to 4 O) to surface N (which had bonds to 1 H and 3 Ti)": {"ang": [2.38, 2.47, 2.51], "bond_index_ICOBI": [0.35, 0.27, 0.25]}, "adsorbate Hf (which had bonds to 4 O) to surface H (which had bonds to 1 N)": {"ang": [2.31], "bond_index_ICOBI": [0.03]}}, "hydrogen_bonds_ang": [{"surface N–H···O": 1.68}, {"surface N–H···O": 1.89}, {"surface N–H···O": 1.95}], "height_of_its_lowest_Hf_over_the_outermost_N_ang": 1.8, "its_most_changed_bonds_free_and_adsorbed_ang": {"Hf–O": [[1.922, 2.088], [1.915, 2.063], [1.918, 2.017], [1.922, 2.02]], "C–H": [[1.097, 1.107], [1.097, 1.106], [1.097, 1.104], [1.097, 1.103]]}, "largest_move_in_the_slab_but_for_H_ang": {"N": 0.06}, "shortest_distance_to_its_periodic_images_ang": 5.02}, "parts_of_the_energy_eV": {"straining_the_slab": 0.79, "straining_the_adsorbate": 2.91, "between_its_periodic_images_without_the_slab": 0.0, "joining_the_two_in_those_shapes": -5.07}, "rVV10's_term_within_the_whole_eV": -1.01, "bader_charges_e": {"net_on_the_adsorbate's_atoms": -0.12, "at_its_closest_bonds_before_and_after": {"surface N (which had bonds to 1 H and 3 Ti)": [-1.45, -1.62], "adsorbate Hf (which had bonds to 4 O)": [2.65, 2.64], "surface H (which had bonds to 1 N)": [0.35, 0.47]}}, "dipole_of_the_free_adsorbate_debye": 0.96, "work_function_clean_and_covered_eV": [2.49, 3.66], "other_relaxed_structures": [{"binding": "Its Hf is bonded to 1 H and 3 N of the surface. It accepts 4 hydrogen bonds.", "closest_bonds": ["adsorbate Hf (which had bonds to 4 O) to surface N (which had bonds to 1 H and 3 Ti), 2.39 Å", "adsorbate Hf (which had bonds to 4 O) to surface N (which had bonds to 1 H and 3 Ti), 2.43 Å"], "energy_from_the_same_zero_eV": -1.35}, {"binding": "Its Hf is bonded to 1 N of the surface. It accepts 7 hydrogen bonds.", "closest_bonds": ["adsorbate Hf (which had bonds to 4 O) to surface N (which had bonds to 1 H and 3 Ti), 2.36 Å"], "energy_from_the_same_zero_eV": -1.12}, {"binding": "No atom of it is within bonding distance of the surface. It accepts 2 hydrogen bonds.", "energy_from_the_same_zero_eV": -0.98}], "structure": {"about": "In Å, from the slab's nearest atom, with z along the outward normal.", "cell_ang": [[13.02, 0.0, 0.0], [-6.51, 11.276, 0.0], [0.0, 0.0, 34.0]], "adsorbate": ["Hf 2.09 0.32 0.91", "C -0.29 0.20 3.94", "C -0.70 0.31 2.49", "O 0.24 -0.30 1.64", "H -1.04 0.67 4.60", "H -0.17 -0.84 4.24", "H 0.66 0.72 4.09", "H -1.68 -0.18 2.35", "H -0.83 1.37 2.23", "C 5.88 1.59 2.76", "C 4.62 0.75 2.67", "O 3.99 0.93 1.44", "H 5.64 2.65 2.65", "H 6.57 1.32 1.96", "H 6.39 1.45 3.72", "H 3.94 1.02 3.50", "H 4.86 -0.31 2.82", "C 2.67 -2.51 3.93", "C 2.12 -2.44 2.52", "O 2.69 -1.39 1.80", "H 3.76 -2.64 3.91", "H 2.45 -1.58 4.47", "H 2.24 -3.34 4.49", "H 1.02 -2.32 2.56", "H 2.32 -3.40 2.01", "C 1.18 4.31 2.48", "C 2.15 3.15 2.32", "O 1.50 2.03 1.80", "H 0.76 4.59 1.51", "H 0.36 4.03 3.14", "H 1.68 5.19 2.90", "H 3.00 3.46 1.68", "H 2.59 2.92 3.30"], "nearest_atoms_of_the_slab": ["H 0.00 0.00 0.00", "H 5.29 0.80 0.07", "H 3.46 -1.44 0.01", "H 3.23 2.31 0.00", "H 0.27 3.00 0.11", "H 2.56 4.91 0.11", "H -0.20 6.12 0.12", "H 3.57 -3.93 0.12", "N 0.54 0.19 -0.88", "N 3.20 -0.98 -0.87", "H 0.84 -2.72 0.12", "N 2.87 1.91 -0.86", "H -2.21 1.33 0.12", "H -1.82 -1.56 0.11", "H 8.01 2.54 0.12", "H 5.28 3.70 0.12", "N 5.62 0.77 -0.91", "N 0.15 3.14 -0.89", "N 2.55 4.92 -0.90", "N -0.20 6.12 -0.90", "H 8.37 -0.40 0.12", "N 3.57 -3.96 -0.90", "H 1.17 -5.74 0.12", "N 0.83 -2.78 -0.89", "Ti 1.52 -1.22 -2.00", "Ti 1.17 1.77 -1.98", "N -2.23 1.36 -0.90", "N 8.03 2.55 -0.90"]}}, "as_the_other_functionals_relaxed_it": {"rev-vdW-DF2": {"lattice_longer_by_percent": 0.1, "binding": "Its Hf is bonded to 1 H and 3 N of the surface. It accepts 4 hydrogen bonds.", "bond_from_its_Hf_to_N_ang": 2.4}, "vdW-DF2": {"lattice_longer_by_percent": 2.5, "binding": "Its Hf is bonded to 1 H and 1 N of the surface. It accepts 2 hydrogen bonds. Within the slab 1 Ti–H bond formed.", "bond_from_its_Hf_to_N_ang": 2.23}}, "orbital_levels_from_the_vacuum_eV": {"about": "An empty level within 1.2 eV of the vacuum is left out.", "r²SCAN+rVV10": {"free_adsorbate": {"highest_filled": -6.16}}}, "runs_below": "They are those on the slab with its adsorbate, and any that ran out of memory. The references' had like inputs, and are left out with their warnings. The first steps were stopped after six on purpose, which the DFT code can call a failure.", "run_times": ["relaxations with a learned potential, and not DFT (223 atoms): 81 s on one shared H100.", "search for poses with the learned potential PET-MAD-S 1.6.0 and D3 (223 atoms): 2,485 s on 16 vCPUs (Intel Xeon).", "run in the DFT code that needed more memory, 8 runs: 125 to 761 s each on 8 vCPUs (AMD EPYC, Intel Xeon).", "r²SCAN+rVV10 first steps from several poses in the DFT code, 3 runs (223 atoms): 1,202 to 2,963 s each on 16 vCPUs (AMD EPYC, Intel Xeon).", "r²SCAN+rVV10 relaxation, 4 runs (223 atoms): 209 to 5,051 s each on 16 vCPUs (AMD EPYC, Intel Xeon).", "r²SCAN+rVV10 single point, 4 runs (223 atoms): 410 to 1,255 s each on 32 vCPUs (AMD EPYC, Intel Xeon).", "rev-vdW-DF2 relaxation (223 atoms): 1,006 s on 16 vCPUs (Intel Xeon).", "rev-vdW-DF2 single point (223 atoms): 269 s on 32 vCPUs (Intel Xeon).", "vdW-DF2 relaxation (223 atoms): 1,571 s on 16 vCPUs (Intel Xeon).", "vdW-DF2 single point (223 atoms): 281 s on 32 vCPUs (Intel Xeon)."]}